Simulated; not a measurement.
{"material": "amorphous Si₅₃Ta₄₁Ti₆ oxynitride with 9% N", "family": "silicate, aluminate and oxynitride glasses", "design": {"Al": 0, "Mg": 0, "Sr": 0, "La": 0, "Y": 0, "Sc": 0, "Ta": 41, "Ti": 6, "nitrogen": 9}, "nominal_atomic_percent": {"Si": 17.04, "Ta": 13.18, "Ti": 1.93, "O": 61.74, "N": 6.11}, "method": "A learned potential (a NEP fitted to r²SCAN) cooled 16 melts of about 400 atoms from 3692 K at 7 K/ps in LAMMPS. Anions were kept from pairing in the melts, and any percentage of N in the name is of the anions. The densities and neighbours are the potential's, at 300 K, over the 16 that stayed amorphous. The mean coordination counts the anions around a cation, which lie within 2.1 Å of Si, 2.6 Å of Ta and 2.55 Å of Ti, or 0.1 Å more for nitrogen. The neighbours are counted in the same way. The rest are means over small cells, which the potential quenched faster. r²SCAN in the DFT code relaxed the atoms without spin, in a cell whose volume the potential had set, and HSE06 was run on the result. A gap lies between a cell's highest filled and lowest empty levels at Γ, so tail and defect states count. The formation energy is from the elements' crystals and O₂ and N₂ molecules, with no correction. The quench is many orders of magnitude faster than any real melt's, and the glass has no hydrogen or pores, so a deposited film may be denser or lighter. This composition may crystallise, unmix or lose nitrogen when it is really melted.", "check_against_measurements": {"summary": "This method's density was compared with 56 measurements on bulk silicate, aluminate and oxynitride glasses, of which 23 were new after the potential's last refit. It was 4% low on average and 11% low at worst, in the only glass with Ta, and a change between two glasses was off by 3.7% (root mean square). Only one glass had Ti, and every one with nitrogen also had Mg, Sr, Sc, Y or La. The number density is the same quantity over the known mean mass, so it has the same errors. No deposited film was compared, and nor was any gap, formation energy or coordination number.", "properties": {"density": {"bar": "met", "least_change_taken_as_resolved": "8%"}, "number density": {"bar": "met", "least_change_taken_as_resolved": "8%"}}}, "density_g_per_cm3": {"mean": 4.31, "standard_error": 0.016}, "atoms_per_nm3": {"mean": 64.422, "standard_error": 0.263}, "mean_coordination": {"mean": 4.511, "standard_error": 0.01}, "formation_energy_ev_per_atom": {"mean": -2.726, "standard_error": 0.007}, "r2scan_gap_ev": {"mean": 2.567, "standard_error": 0.292}, "hse06_gap_ev": {"mean": 3.576, "standard_error": 0.297}, "each_glass_density_g_per_cm3": [4.412, 4.324, 4.294, 4.202, 4.386, 4.377, 4.353, 4.333, 4.354, 4.267, 4.268, 4.215, 4.317, 4.357, 4.285, 4.217], "neighbours": {"Si": {"O": {"number": 3.635, "distance_angstrom": 1.628}, "N": {"number": 0.365, "distance_angstrom": 1.714}}, "Ta": {"O": {"number": 4.44, "distance_angstrom": 1.965}, "N": {"number": 0.714, "distance_angstrom": 2.003}}, "Ti": {"O": {"number": 4.032, "distance_angstrom": 1.901}, "N": {"number": 0.589, "distance_angstrom": 1.983}}}, "small_cells": {"asked": 6, "relaxed": 6, "with_hse06": 6, "whose_relaxation_ended_early": 0, "with_crystalline_order": 0}, "run_times": ["a learned potential's quench at 7 K/ps in LAMMPS, 4 melts to a run, 4 runs (398 to 401 atoms): 3,429 to 3,519 s each on 4 vCPUs (AMD EPYC).", "a learned potential's quench of 6 small cells in LAMMPS (81 atoms): 168 s on 4 vCPUs (AMD EPYC).", "r²SCAN relaxation, 6 runs (81 to 84 atoms): 44 to 322 s each on 16 vCPUs (AMD EPYC, Intel Xeon).", "r²SCAN single point, 6 runs (81 to 84 atoms): 7 to 12 s each on 16 vCPUs (AMD EPYC, Intel Xeon).", "HSE06 single point, 6 runs (81 to 84 atoms): 19 to 38 s each on 16 vCPUs (AMD EPYC, Intel Xeon)."]}